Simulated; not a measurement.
{"material": "NiSb on GaP(001)", "family": "semiconductors under one contact", "design": {"semiconductor": "GaP", "face": "(001)", "contact": "NiSb"}, "name": "NiSb on GaP(001)", "semiconductor": "GaP", "semiconductor_face": "(001)", "contact": "NiSb", "contact_structure": "NiAs type", "contact_space_group": "P6_3/mmc", "spin": "none, so any magnetic order is left out", "terminating_element": null, "segregated_element": null, "method": "Periodic cells of alternating semiconductor and contact, each with two interfaces and its own orientation of the contact, which takes the strain. The learned potential PET-MAD chose each cell's endings and arrangement. Our DFT code then relaxed all but the semiconductor's middle in r²SCAN (PAW, 480 eV). A barrier joins r²SCAN's Fermi level to the bulk's HSE06 band edges through the electrostatic potential in that middle, with spin–orbit coupling in the valence edge. It and the interface energy are means of the cell's two interfaces. The interface energy is against the bulk semiconductor and the strained contact, whose strain energy is the learned potential's, at the chemical potentials given, which are in the middle of any range that is left free, and against the pure element for any added atoms. That with no reservoir has each cell at the potentials that favour it least, of those that the two crystals allow. A relaxation has settled once its forces are under 0.12 eV/Å and the next step promises under 0.03 eV, or once they are under 0.35 eV/Å and two steps have gained under 0.03 eV.", "check_against_measurements": {"summary": "The calculated electron barriers were compared with 84 published values, for cleanly laid metals and a few silicides on 16 semiconductors, and their difference between two semiconductors under one contact was 0.42 eV off (root mean square), or 0.38 eV without two partly finished cases. Diamond, SiC, GaN and ZnO were then set aside, as their barriers had been 0.6 to 1.2 eV off in separate checks of changing the contact, and on the other eleven it was 0.30 eV off, against 0.58 eV for predicting none, with barriers that were 0.16 eV too low on average, and nearly 0.4 eV on ZnS, ZnTe and CdTe. The difference between two contacts on one III–V crystal was worse than predicting none, and so was that between two nitrides or other such compounds on Si or Ge. On Ge, counting a later comparison, six of the seven contacts that were calculated under 0.35 eV measure 0.49 to 0.60. The ordered alloys, InAs, GaSb, AlSb, AlP, BP, BAs, BeTe, CdSe, the polar faces of CdS, compound contacts on any of these but Si and Ge, hole barriers, interface energies and the effect of changing the face are unchecked.", "properties": {"electron barrier": {"bar": "missed, with an error in a change of 0.42 eV, against a bar of 0.40 and 1.50 for predicting no change, once two partly finished cases are counted", "least_change_taken_as_resolved": "0.45 eV"}}, "failed": {"a barrier's change between two contacts on one III–V crystal": "an error in a change of 0.22 eV, against a bar of 0.40 and 0.17 for predicting no change", "a barrier's change between two nitrides or other such compounds on Si or Ge": "an error in a change of 0.36 eV, against a bar of 0.40 and 0.26 for predicting no change"}}, "notes": ["every interface is clean and at 0 K; the search lets the outer 3 to 4 Å of each crystal mix, which for a reactive metal can take up most or all of the contact, as that may be only 11 Å thick", "the search is short and can miss the lowest arrangement, and the barriers have no image lowering or band bending", "the k-mesh is shifted to leave out the zone's centre, so states at a band's very edge aren't sampled; a negative barrier means that the Fermi level lies in the band, and its size is rough", "VASP supplied the band edges' small steps from the k-mesh to the true extrema, and the spin–orbit shift"], "caution": "Some of these results are doubtful; see the notes after them.", "electron_barrier_eV": 1.32, "hole_barrier_eV": 0.92, "hse06_band_gap_eV": 2.23, "interface_energy_J_per_m2": 1.01, "interface_energy_with_no_reservoir_J_per_m2": 1.36, "values_are": "means over the cells", "cells_without_a_result": 0, "barrier_standard_error_eV": 0.09, "barrier_standard_error_is": "from the difference between a cell's two interfaces", "chemical_potentials_against_the_elements_eV": {"Ga": -0.53, "P": -0.53, "Ni": -0.25, "Sb": -0.25}, "cells": [{"contact_face": "(10-10)", "contact_strains_percent": [0.4, -2.0], "area_angstrom2": 118.8, "formula": "Ga68Ni61P64Sb48", "electron_barrier_eV": 1.36, "hole_barrier_eV": 0.87, "interface_energy_J_per_m2": 1.05, "rough_electron_barriers_at_the_semiconductors_upper_and_lower_faces_from_the_field_in_its_middle_eV": [1.46, 1.26], "k_mesh": [4, 2, 1], "largest_force_eV_per_angstrom": 0.05, "relaxation_settled": true, "thickest_mixed_layer_angstrom": 1.7, "contact_atoms": 109, "contact_atoms_over_3.6_angstrom_from_the_semiconductors": 64, "structure_from_the_learned_potential": {"lattice_angstrom": [[7.707, 0.0, 0.0], [0.0, 15.415, 0.0], [1.831, -3.146, 37.012]], "species": ["Sb", "Sb", "Sb", "Sb", "Sb", "Sb", "Sb", "Sb", "Sb", "Sb", "Sb", "Sb", "Ni", "Ni", "Ni", "Ni", "Ni", "Ni", "Ga", "Ga", "Ni", "Ni", "Ni", "Ni", "Ga", "Ga", "Ga", "Ni", "P", "P", "P", "P", "P", "P", "P", "P", "Ni", "Ga", "Ga", "Ga", "Ga", "Ga", "Ga", "Ga", "Ga", "P", "P", "P", "P", "P", "P", "P", "P", "Ga", "Ga", "Ga", "Ga", "Ga", "Ga", "Ga", "Ga", "P", "P", "P", "P", "P", "P", "P", "P", "Ga", "Ga", "Ga", "Ga", "Ga", "Ga", "Ga", "Ga", "P", "P", "P", "P", "P", "P", "P", "P", "Ga", "Ga", "Ga", "Ga", "Ga", "Ga", "Ga", "Ga", "P", "P", "P", "P", "P", "P", "P", "P", "Ga", "Ga", "Ga", "Ga", "Ga", "Ga", "Ga", "Ga", "P", "P", "P", "P", "P", "P", "P", "P", "Ga", "Ga", "Ga", "Ga", "Ga", "Ga", "Ga", "Ga", "P", "P", "P", "P", "P", "P", "P", "P", "Ga", "Ga", "Ga", "Ga", "Ga", "Ga", "Ga", "Ga", "P", "P", "P", "P", "P", "P", "P", "P", "Ga", "Ni", "Ga", "Ga", "Ga", "Ga", "Ga", "Ga", "Ni", "Ni", "Ni", "Ni", "Ni", "Ni", "Ni", "Ni", "Ni", "Ni", "Ni", "Ni", "Sb", "Sb", "Sb", "Sb", "Sb", "Sb", "Sb", "Sb", "Sb", "Sb", "Sb", "Sb", "Ni", "Ni", "Ni", "Ni", "Ni", "Ni", "Ni", "Ni", "Ni", "Ni", "Ni", "Ni", "Sb", "Sb", "Sb", "Sb", "Sb", "Sb", "Sb", "Sb", "Sb", "Sb", "Sb", "Sb", "Ni", "Ni", "Ni", "Ni", "Ni", "Ni", "Ni", "Ni", "Ni", "Ni", "Ni", "Ni", "Sb", "Sb", "Sb", "Sb", "Sb", "Sb", "Sb", "Sb", "Sb", "Sb", "Sb", "Sb", "Ni", "Ni", "Ni", "Ni", "Ni", "Ni", "Ni", "Ni", "Ni", "Ni", "Ni", "Ni"], "cartesian_positions_angstrom": [[3.847, 14.151, -14.475], [3.871, 3.853, -14.481], [3.908, 8.952, -14.466], [0.018, 3.854, -14.484], [0.009, 8.92, -14.372], [0.023, 14.185, -14.367], [5.783, 1.299, -13.34], [5.8, 11.464, -13.266], [1.963, 6.402, -13.348], [1.972, 11.688, -13.268], [1.95, 1.164, -13.272], [5.788, 6.539, -13.267], [3.806, 10.231, -12.323], [3.961, 12.862, -12.292], [0.017, 5.179, -12.293], [0.02, 2.536, -12.292], [3.878, 5.138, -12.226], [3.868, 2.568, -12.225], [5.821, 14.178, -11.952], [1.892, 8.984, -11.977], [0.069, -0.004, -11.843], [0.002, 7.7, -11.835], [3.928, 7.716, -11.709], [3.734, 15.406, -11.691], [1.973, 3.85, -11.58], [5.778, 3.863, -11.588], [0.017, 11.559, -11.392], [1.829, 13.432, -11.233], [0.02, 9.458, -10.332], [7.606, 13.702, -10.312], [3.933, 9.43, -10.302], [3.812, 13.728, -10.284], [3.873, 6.08, -10.266], [3.843, 1.644, -10.26], [0.004, 6.092, -10.24], [0.004, 1.621, -10.242], [0.03, 3.858, -10.18], [1.931, 1.861, -8.894], [1.948, 5.876, -8.899], [1.982, 9.574, -8.899], [5.769, 1.845, -8.905], [5.781, 5.863, -8.892], [5.806, 9.545, -8.883], [5.717, 13.534, -8.792], [1.9, 13.536, -8.784], [1.922, 3.864, -7.587], [5.789, 3.847, -7.589], [5.785, 11.53, -7.561], [1.924, 11.538, -7.555], [1.94, 7.725, -7.444], [1.908, 0.01, -7.43], [5.802, 7.706, -7.431], [5.768, 0.007, -7.423], [3.851, 11.558, -6.153], [3.838, 0.0, -6.09], [3.856, 3.856, -6.172], [3.862, 7.711, -6.104], [0.005, 11.558, -6.15], [-0.01, 0.0, -6.087], [0.002, 3.857, -6.173], [0.022, 7.71, -6.098], [3.854, 13.488, -4.769], [3.854, 1.927, -4.769], [3.854, 5.781, -4.769], [3.854, 9.634, -4.769], [0.0, 13.488, -4.769], [0.0, 1.927, -4.769], [0.0, 5.781, -4.769], [0.0, 9.634, -4.769], [5.781, 9.634, -3.406], [5.781, 13.488, -3.406], [5.781, 1.927, -3.406], [5.781, 5.781, -3.406], [1.927, 9.634, -3.406], [1.927, 13.488, -3.406], [1.927, 1.927, -3.406], [1.927, 5.781, -3.406], [5.781, 11.561, -2.044], [5.781, 0.0, -2.044], [5.781, 3.854, -2.044], [5.781, 7.708, -2.044], [1.927, 11.561, -2.044], [1.927, 0.0, -2.044], [1.927, 3.854, -2.044], [1.927, 7.708, -2.044], [0.0, 7.708, -0.681], [0.0, 11.561, -0.681], [0.0, 0.0, -0.681], [0.0, 3.854, -0.681], [3.854, 7.708, -0.681], [3.854, 11.561, -0.681], [3.854, 0.0, -0.681], [3.854, 3.854, -0.681], [0.0, 9.634, 0.681], [0.0, 13.488, 0.681], [0.0, 1.927, 0.681], [0.0, 5.781, 0.681], [3.854, 9.634, 0.681], [3.854, 13.488, 0.681], [3.854, 1.927, 0.681], [3.854, 5.781, 0.681], [1.927, 5.781, 2.044], [1.927, 9.634, 2.044], [1.927, 13.488, 2.044], [1.927, 1.927, 2.044], [5.781, 5.781, 2.044], [5.781, 9.634, 2.044], [5.781, 13.488, 2.044], [5.781, 1.927, 2.044], [1.927, 7.708, 3.406], [1.927, 11.561, 3.406], [1.927, 0.0, 3.406], [1.927, 3.854, 3.406], [5.781, 7.708, 3.406], [5.781, 11.561, 3.406], [5.781, 0.0, 3.406], [5.781, 3.854, 3.406], [3.854, 3.854, 4.769], [3.854, 7.708, 4.769], [3.854, 11.561, 4.769], [3.854, 0.0, 4.769], [7.708, 3.854, 4.769], [7.708, 7.708, 4.769], [7.708, 11.561, 4.769], [7.708, 0.0, 4.769], [3.865, 5.781, 6.129], [3.84, 9.634, 6.168], [3.848, 13.487, 6.102], [3.856, 1.926, 6.182], [7.721, 5.782, 6.109], [7.689, 9.634, 6.139], [7.71, 13.473, 6.126], [7.71, 1.937, 6.113], [5.809, 5.795, 7.468], [5.757, 13.438, 7.464], [1.931, 5.795, 7.473], [1.945, 13.469, 7.483], [5.841, 1.936, 7.531], [1.876, 1.952, 7.529], [1.882, 9.649, 7.542], [5.789, 9.645, 7.549], [6.093, 15.326, 8.848], [1.848, 15.405, 8.89], [1.864, 7.679, 8.889], [5.818, 3.914, 8.888], [5.776, 7.675, 8.891], [1.858, 3.912, 8.894], [1.943, 11.576, 8.935], [5.66, 11.563, 8.947], [3.969, 0.701, 9.601], [3.793, 11.062, 9.936], [3.804, 8.473, 10.133], [3.815, 3.303, 10.141], [7.656, 8.375, 10.337], [7.649, 3.266, 10.398], [7.614, 13.658, 10.456], [3.763, 13.41, 10.528], [5.605, 14.874, 11.03], [1.732, 12.253, 11.056], [1.888, 14.87, 11.059], [5.811, 12.248, 11.075], [1.908, 7.192, 11.094], [5.686, 7.193, 11.094], [5.699, 4.487, 11.096], [1.907, 4.476, 11.097], [5.67, 9.75, 11.176], [1.888, 9.752, 11.171], [5.558, 1.955, 11.264], [1.842, 1.957, 11.276], [7.651, 5.84, 12.125], [3.796, 5.84, 12.165], [7.581, 0.733, 12.24], [7.632, 10.913, 12.275], [3.776, 10.959, 12.432], [3.729, 0.664, 12.468], [5.705, 13.536, 13.369], [1.829, 13.534, 13.369], [5.702, 8.386, 13.365], [1.861, 8.386, 13.366], [5.691, 3.316, 13.402], [1.858, 3.317, 13.406], [7.626, 12.244, 14.574], [7.633, 7.113, 14.512], [7.626, 1.999, 14.527], [3.77, 12.263, 14.603], [3.782, 7.109, 14.538], [3.776, 2.022, 14.618], [7.632, 9.676, 14.546], [7.632, 4.59, 14.519], [7.621, 14.83, 14.545], [3.781, 9.652, 14.603], [3.779, 4.595, 14.539], [3.773, 14.802, 14.64], [1.842, 10.964, 15.74], [1.848, 5.856, 15.709], [1.831, 0.702, 15.719], [5.709, 10.964, 15.745], [5.712, 5.858, 15.715], [5.713, 0.706, 15.722], [7.627, 13.54, 16.825], [7.627, 8.401, 16.818], [7.631, 3.292, 16.798], [3.774, 13.525, 16.86], [3.782, 8.393, 16.841], [3.777, 3.303, 16.833], [5.708, 12.251, 18.006], [5.708, 7.129, 18.014], [5.708, 1.998, 17.967], [1.84, 12.254, 18.005], [1.851, 7.126, 17.99], [1.846, 1.997, 17.966], [5.707, 9.685, 18.025], [5.71, 4.57, 17.981], [5.708, 14.832, 17.982], [1.845, 9.687, 18.001], [1.848, 4.567, 17.982], [1.841, 14.832, 17.984], [7.634, 10.964, 19.188], [7.637, 5.848, 19.162], [7.63, 0.729, 19.117], [3.77, 10.966, 19.168], [3.776, 5.849, 19.173], [3.775, 0.695, 19.11], [5.7, 13.555, 20.245], [5.707, 8.406, 20.311], [5.707, 3.272, 20.233], [1.843, 13.542, 20.254], [1.854, 8.403, 20.256], [1.854, 3.284, 20.243], [3.763, 12.282, 21.413], [3.755, 7.131, 21.462], [3.778, 1.968, 21.339], [7.627, 12.285, 21.432], [7.676, 7.125, 21.441], [7.633, 2.007, 21.411], [3.734, 9.694, 21.438], [3.779, 4.548, 21.424], [3.774, 14.825, 21.404], [7.666, 9.683, 21.478], [7.643, 4.542, 21.41], [7.631, 14.864, 21.341]]}, "structure_relaxed_in_r2scan": {"lattice_angstrom": [[7.707, 0.0, 0.0], [0.0, 15.415, 0.0], [1.833, -3.167, 37.103]], "species": ["Sb", "Sb", "Sb", "Sb", "Sb", "Sb", "Sb", "Sb", "Sb", "Sb", "Sb", "Sb", "Ni", "Ni", "Ni", "Ni", "Ni", "Ni", "Ga", "Ga", "Ni", "Ni", "Ni", "Ni", "Ga", "Ga", "Ga", "Ni", "P", "P", "P", "P", "P", "P", "P", "P", "Ni", "Ga", "Ga", "Ga", "Ga", "Ga", "Ga", "Ga", "Ga", "P", "P", "P", "P", "P", "P", "P", "P", "Ga", "Ga", "Ga", "Ga", "Ga", "Ga", "Ga", "Ga", "P", "P", "P", "P", "P", "P", "P", "P", "Ga", "Ga", "Ga", "Ga", "Ga", "Ga", "Ga", "Ga", "P", "P", "P", "P", "P", "P", "P", "P", "Ga", "Ga", "Ga", "Ga", "Ga", "Ga", "Ga", "Ga", "P", "P", "P", "P", "P", "P", "P", "P", "Ga", "Ga", "Ga", "Ga", "Ga", "Ga", "Ga", "Ga", "P", "P", "P", "P", "P", "P", "P", "P", "Ga", "Ga", "Ga", "Ga", "Ga", "Ga", "Ga", "Ga", "P", "P", "P", "P", "P", "P", "P", "P", "Ga", "Ga", "Ga", "Ga", "Ga", "Ga", "Ga", "Ga", "P", "P", "P", "P", "P", "P", "P", "P", "Ga", "Ni", "Ga", "Ga", "Ga", "Ga", "Ga", "Ga", "Ni", "Ni", "Ni", "Ni", "Ni", "Ni", "Ni", "Ni", "Ni", "Ni", "Ni", "Ni", "Sb", "Sb", "Sb", "Sb", "Sb", "Sb", "Sb", "Sb", "Sb", "Sb", "Sb", "Sb", "Ni", "Ni", "Ni", "Ni", "Ni", "Ni", "Ni", "Ni", "Ni", "Ni", "Ni", "Ni", "Sb", "Sb", "Sb", "Sb", "Sb", "Sb", "Sb", "Sb", "Sb", "Sb", "Sb", "Sb", "Ni", "Ni", "Ni", "Ni", "Ni", "Ni", "Ni", "Ni", "Ni", "Ni", "Ni", "Ni", "Sb", "Sb", "Sb", "Sb", "Sb", "Sb", "Sb", "Sb", "Sb", "Sb", "Sb", "Sb", "Ni", "Ni", "Ni", "Ni", "Ni", "Ni", "Ni", "Ni", "Ni", "Ni", "Ni", "Ni"], "cartesian_positions_angstrom": [[3.861, 14.135, -14.562], [3.869, 3.861, -14.501], [3.898, 9.004, -14.564], [0.017, 3.867, -14.52], [0.009, 8.96, -14.422], [0.016, 14.176, -14.404], [5.775, 1.287, -13.415], [5.8, 11.471, -13.316], [1.968, 6.436, -13.404], [1.98, 11.696, -13.288], [1.947, 1.103, -13.307], [5.787, 6.628, -13.292], [3.813, 10.187, -12.371], [3.976, 12.924, -12.374], [0.017, 5.218, -12.36], [0.014, 2.51, -12.362], [3.873, 5.161, -12.27], [3.864, 2.546, -12.265], [5.792, 14.275, -11.937], [1.91, 8.928, -11.999], [0.081, 0.025, -11.815], [-0.026, 7.705, -11.783], [3.967, 7.688, -11.655], [3.688, 15.43, -11.635], [1.964, 3.849, -11.673], [5.775, 3.871, -11.679], [0.011, 11.575, -11.422], [1.836, 13.48, -11.216], [0.02, 9.483, -10.336], [7.593, 13.689, -10.335], [3.936, 9.427, -10.317], [3.824, 13.698, -10.308], [3.871, 6.04, -10.254], [3.857, 1.673, -10.248], [0.009, 6.075, -10.228], [0.01, 1.647, -10.231], [0.013, 3.863, -10.296], [1.94, 1.852, -8.886], [1.948, 5.87, -8.883], [1.984, 9.581, -8.912], [5.779, 1.845, -8.89], [5.783, 5.856, -8.88], [5.805, 9.568, -8.888], [5.716, 13.526, -8.808], [1.913, 13.507, -8.802], [1.929, 3.858, -7.574], [5.786, 3.848, -7.573], [5.783, 11.537, -7.552], [1.925, 11.532, -7.545], [1.94, 7.728, -7.451], [1.912, -0.008, -7.446], [5.796, 7.716, -7.444], [5.765, 0.001, -7.431], [3.853, 11.557, -6.15], [3.839, -0.004, -6.099], [3.857, 3.855, -6.171], [3.862, 7.714, -6.11], [0.001, 11.557, -6.15], [-0.01, -0.002, -6.1], [0.003, 3.855, -6.173], [0.016, 7.71, -6.108], [3.854, 13.488, -4.769], [3.854, 1.927, -4.769], [3.854, 5.781, -4.769], [3.854, 9.634, -4.769], [0.0, 13.488, -4.769], [0.0, 1.927, -4.769], [0.0, 5.781, -4.769], [0.0, 9.634, -4.769], [5.781, 9.634, -3.406], [5.781, 13.488, -3.406], [5.781, 1.927, -3.406], [5.781, 5.781, -3.406], [1.927, 9.634, -3.406], [1.927, 13.488, -3.406], [1.927, 1.927, -3.406], [1.927, 5.781, -3.406], [5.781, 11.561, -2.044], [5.781, 0.0, -2.044], [5.781, 3.854, -2.044], [5.781, 7.708, -2.044], [1.927, 11.561, -2.044], [1.927, 0.0, -2.044], [1.927, 3.854, -2.044], [1.927, 7.708, -2.044], [0.0, 7.708, -0.681], [0.0, 11.561, -0.681], [0.0, 0.0, -0.681], [0.0, 3.854, -0.681], [3.854, 7.708, -0.681], [3.854, 11.561, -0.681], [3.854, 0.0, -0.681], [3.854, 3.854, -0.681], [0.0, 9.634, 0.681], [0.0, 13.488, 0.681], [0.0, 1.927, 0.681], [0.0, 5.781, 0.681], [3.854, 9.634, 0.681], [3.854, 13.488, 0.681], [3.854, 1.927, 0.681], [3.854, 5.781, 0.681], [1.927, 5.781, 2.044], [1.927, 9.634, 2.044], [1.927, 13.488, 2.044], [1.927, 1.927, 2.044], [5.781, 5.781, 2.044], [5.781, 9.634, 2.044], [5.781, 13.488, 2.044], [5.781, 1.927, 2.044], [1.927, 7.708, 3.406], [1.927, 11.561, 3.406], [1.927, 0.0, 3.406], [1.927, 3.854, 3.406], [5.781, 7.708, 3.406], [5.781, 11.561, 3.406], [5.781, 0.0, 3.406], [5.781, 3.854, 3.406], [3.854, 3.854, 4.769], [3.854, 7.708, 4.769], [3.854, 11.561, 4.769], [3.854, 0.0, 4.769], [7.708, 3.854, 4.769], [7.708, 7.708, 4.769], [7.708, 11.561, 4.769], [7.708, 0.0, 4.769], [3.859, 5.782, 6.123], [3.839, 9.642, 6.167], [3.854, 13.486, 6.114], [3.849, 1.927, 6.169], [7.716, 5.784, 6.105], [7.69, 9.634, 6.136], [7.714, 13.475, 6.124], [7.704, 1.938, 6.115], [5.801, 5.799, 7.462], [5.768, 13.425, 7.477], [1.924, 5.8, 7.469], [1.946, 13.46, 7.49], [5.823, 1.932, 7.529], [1.875, 1.948, 7.529], [1.882, 9.668, 7.546], [5.788, 9.662, 7.55], [6.097, 15.33, 8.847], [1.845, 15.403, 8.891], [1.876, 7.686, 8.885], [5.804, 3.919, 8.882], [5.76, 7.679, 8.882], [1.858, 3.918, 8.891], [1.903, 11.581, 8.958], [5.705, 11.562, 8.973], [3.976, 0.684, 9.612], [3.797, 11.121, 9.93], [3.803, 8.515, 10.144], [3.812, 3.291, 10.165], [7.658, 8.407, 10.294], [7.65, 3.227, 10.364], [7.632, 13.554, 10.467], [3.775, 13.43, 10.565], [5.636, 14.854, 11.051], [1.792, 12.237, 11.133], [1.883, 14.86, 11.076], [5.778, 12.24, 11.148], [1.902, 7.211, 11.111], [5.693, 7.21, 11.101], [5.713, 4.47, 11.12], [1.895, 4.47, 11.12], [5.691, 9.751, 11.188], [1.886, 9.747, 11.205], [5.56, 1.936, 11.309], [1.816, 1.955, 11.345], [7.649, 5.853, 12.129], [3.798, 5.847, 12.159], [7.581, 0.696, 12.295], [7.638, 10.931, 12.306], [3.786, 10.963, 12.431], [3.721, 0.667, 12.49], [5.701, 13.541, 13.401], [1.838, 13.535, 13.401], [5.705, 8.383, 13.373], [1.864, 8.384, 13.387], [5.696, 3.314, 13.416], [1.859, 3.333, 13.43], [7.627, 12.257, 14.615], [7.631, 7.1, 14.528], [7.632, 2.001, 14.557], [3.774, 12.262, 14.625], [3.785, 7.099, 14.549], [3.777, 2.024, 14.638], [7.633, 9.67, 14.562], [7.629, 4.597, 14.542], [7.624, 14.823, 14.568], [3.787, 9.662, 14.595], [3.785, 4.605, 14.551], [3.772, 14.798, 14.647], [1.843, 10.952, 15.749], [1.85, 5.855, 15.733], [1.832, 0.709, 15.756], [5.712, 10.948, 15.761], [5.712, 5.858, 15.747], [5.714, 0.706, 15.756], [7.632, 13.556, 16.851], [7.622, 8.404, 16.825], [7.632, 3.285, 16.818], [3.778, 13.534, 16.876], [3.791, 8.405, 16.844], [3.777, 3.298, 16.86], [5.708, 12.254, 18.013], [5.703, 7.126, 18.035], [5.709, 1.999, 18.002], [1.845, 12.258, 18.016], [1.856, 7.128, 17.988], [1.849, 1.998, 18.011], [5.707, 9.685, 18.058], [5.71, 4.566, 18.01], [5.711, 14.833, 18.017], [1.85, 9.684, 18.008], [1.845, 4.561, 18.007], [1.845, 14.833, 18.023], [7.642, 10.964, 19.208], [7.644, 5.848, 19.189], [7.629, 0.733, 19.165], [3.766, 10.964, 19.194], [3.768, 5.848, 19.207], [3.78, 0.695, 19.153], [5.703, 13.545, 20.272], [5.702, 8.407, 20.329], [5.708, 3.278, 20.264], [1.85, 13.531, 20.291], [1.856, 8.402, 20.247], [1.851, 3.288, 20.283], [3.766, 12.265, 21.44], [3.752, 7.14, 21.485], [3.781, 1.963, 21.384], [7.636, 12.271, 21.444], [7.674, 7.124, 21.44], [7.627, 2.009, 21.485], [3.733, 9.682, 21.465], [3.773, 4.541, 21.453], [3.776, 14.817, 21.464], [7.669, 9.666, 21.496], [7.642, 4.541, 21.432], [7.631, 14.86, 21.383]]}}, {"contact_face": "(10-11)", "contact_strains_percent": [3.4, -0.9], "area_angstrom2": 74.3, "formula": "Ga45Ni27P40Sb30", "electron_barrier_eV": 1.29, "hole_barrier_eV": 0.94, "interface_energy_J_per_m2": 1.03, "rough_electron_barriers_at_the_semiconductors_upper_and_lower_faces_from_the_field_in_its_middle_eV": [1.52, 1.07], "k_mesh": [4, 4, 1], "largest_force_eV_per_angstrom": 0.041, "relaxation_settled": true, "thickest_mixed_layer_angstrom": 0.0, "contact_atoms": 57, "contact_atoms_over_3.6_angstrom_from_the_semiconductors": 39, "structure_from_the_learned_potential": {"lattice_angstrom": [[3.854, 7.707, 0.0], [-7.707, 3.854, 0.0], [1.8, -5.557, 37.426]], "species": ["Sb", "Sb", "Sb", "Ni", "Ni", "Ni", "Sb", "Sb", "Sb", "Ni", "Ni", "Ni", "Sb", "Ni", "Ni", "Ni", "Sb", "Sb", "Sb", "Sb", "Sb", "Ga", "Ga", "Ga", "Ga", "Ga", "P", "P", "P", "P", "P", "Ga", "Ga", "Ga", "Ga", "Ga", "P", "P", "P", "P", "P", "Ga", "Ga", "Ga", "Ga", "Ga", "P", "P", "P", "P", "P", "Ga", "Ga", "Ga", "Ga", "Ga", "P", "P", "P", "P", "P", "Ga", "Ga", "Ga", "Ga", "Ga", "P", "P", "P", "P", "P", "Ga", "Ga", "Ga", "Ga", "Ga", "P", "P", "P", "P", "P", "Ga", "Ga", "Ga", "Ga", "Ga", "P", "P", "P", "P", "P", "Ga", "Ga", "Ga", "Ga", "Ga", "P", "P", "P", "P", "P", "Ga", "Ga", "Ga", "Ga", "Ga", "Sb", "Ni", "Sb", "Sb", "Ni", "Ni", "Sb", "Sb", "Sb", "Ni", "Ni", "Ni", "Sb", "Sb", "Sb", "Ni", "Ni", "Ni", "Sb", "Sb", "Sb", "Ni", "Ni", "Ni", "Sb", "Sb", "Sb", "Ni", "Ni", "Ni", "Sb", "Sb", "Sb", "Ni", "Ni", "Ni"], "cartesian_positions_angstrom": [[1.25, 8.228, -16.791], [-2.595, 6.95, -16.775], [-6.44, 5.652, -16.766], [-1.182, 2.74, -16.621], [-5.042, 7.88, -16.557], [-1.185, 9.154, -16.556], [0.199, 4.947, -16.39], [-3.652, 3.682, -16.388], [-3.64, 10.115, -16.37], [-0.542, 7.137, -15.184], [-0.56, 0.779, -15.186], [-4.347, 5.932, -15.161], [-1.372, 2.913, -14.0], [-3.715, 3.816, -13.855], [-3.679, 10.32, -13.836], [0.167, 5.03, -13.83], [-1.309, 9.35, -13.892], [-5.1, 8.104, -13.836], [-2.251, 6.024, -13.566], [1.601, 7.276, -13.54], [-6.072, 4.751, -13.553], [0.137, 3.911, -11.748], [-3.887, 11.403, -11.623], [-3.874, 3.867, -11.578], [-3.638, 7.597, -11.609], [-0.158, 7.851, -11.57], [-0.013, 1.922, -10.369], [-0.041, 5.808, -10.267], [-3.788, 9.538, -10.203], [-3.884, 5.745, -10.176], [-3.839, 1.995, -10.156], [1.914, 5.767, -8.888], [-5.841, 5.771, -8.87], [-1.87, 1.958, -8.861], [-1.93, 5.767, -8.83], [-1.911, 9.642, -8.782], [1.947, 7.707, -7.533], [1.904, 3.849, -7.514], [-1.916, 7.695, -7.475], [-1.913, 3.854, -7.478], [-5.799, 3.871, -7.477], [0.022, 7.707, -6.131], [-3.855, 3.857, -6.124], [-3.863, 7.706, -6.132], [-0.012, -0.0, -6.119], [0.006, 3.857, -6.114], [-3.854, 1.927, -4.769], [-3.854, 5.781, -4.769], [-3.854, 9.634, -4.769], [0.0, 1.927, -4.769], [0.0, 5.781, -4.769], [1.927, 5.781, -3.406], [-1.927, 1.927, -3.406], [-1.927, 5.781, -3.406], [-1.927, 9.634, -3.406], [-5.781, 5.781, -3.406], [1.927, 7.708, -2.044], [-1.927, 3.854, -2.044], [-1.927, 7.708, -2.044], [-5.781, 3.854, -2.044], [1.927, 3.854, -2.044], [-3.854, 7.708, -0.681], [0.0, 0.0, -0.681], [0.0, 3.854, -0.681], [0.0, 7.708, -0.681], [-3.854, 3.854, -0.681], [-3.854, 9.634, 0.681], [0.0, 1.927, 0.681], [0.0, 5.781, 0.681], [0.0, 9.634, 0.681], [-3.854, 5.781, 0.681], [-1.927, 5.781, 2.044], [-1.927, 9.634, 2.044], [-5.781, 5.781, 2.044], [1.927, 5.781, 2.044], [-1.927, 1.927, 2.044], [-1.927, 7.708, 3.406], [-5.781, 3.854, 3.406], [1.927, 3.854, 3.406], [1.927, 7.708, 3.406], [-1.927, 3.854, 3.406], [0.0, 3.854, 4.769], [0.0, 7.708, 4.769], [-3.854, 3.854, 4.769], [-3.854, 7.708, 4.769], [-3.854, 11.561, 4.769], [-0.028, 5.785, 6.113], [0.048, 9.637, 6.152], [-3.924, 5.764, 6.113], [-3.825, 9.65, 6.117], [0.015, 1.915, 6.164], [-2.009, 5.736, 7.421], [1.933, 5.818, 7.428], [-1.885, 9.67, 7.488], [-1.882, 1.904, 7.566], [-5.787, 5.771, 7.58], [-1.952, 7.669, 8.739], [1.916, 3.938, 8.822], [-1.87, 3.88, 8.877], [1.942, 7.655, 8.93], [-5.76, 3.83, 9.002], [-3.823, 8.2, 10.046], [-0.079, 7.033, 10.036], [0.046, 4.524, 10.205], [-3.736, 3.576, 10.273], [-3.869, 11.129, 10.409], [-0.919, 1.844, 12.126], [-3.479, 9.355, 12.146], [-0.934, 8.363, 12.193], [-4.83, 6.952, 12.249], [-3.411, 2.804, 12.434], [0.421, 3.999, 12.511], [-1.98, 4.921, 12.699], [1.784, 6.157, 12.711], [-5.813, 3.683, 12.735], [-2.719, 7.201, 13.752], [1.139, 8.457, 13.802], [-6.616, 5.858, 13.877], [-3.488, 9.412, 14.887], [-3.446, 2.97, 15.021], [0.373, 4.246, 15.06], [-2.067, 5.189, 15.268], [1.788, 6.467, 15.263], [-5.92, 3.888, 15.276], [-0.672, 7.422, 15.41], [-0.685, 0.992, 15.43], [-4.505, 6.142, 15.426], [-5.245, 8.316, 16.64], [-1.394, 9.599, 16.626], [-1.403, 3.175, 16.674], [-5.983, 4.099, 17.84], [-2.13, 5.399, 17.844], [1.722, 6.672, 17.833], [-4.582, 6.327, 18.05], [-0.729, 7.621, 18.047], [-0.731, 1.184, 18.052], [0.676, 3.399, 18.267], [-3.183, 8.55, 18.223], [-3.188, 2.115, 18.27], [-3.921, 10.753, 19.444], [-3.912, 4.318, 19.453], [-0.064, 5.608, 19.445]]}, "structure_relaxed_in_r2scan": {"lattice_angstrom": [[3.854, 7.707, 0.0], [-7.707, 3.854, 0.0], [1.826, -5.616, 37.476]], "species": ["Sb", "Sb", "Sb", "Ni", "Ni", "Ni", "Sb", "Sb", "Sb", "Ni", "Ni", "Ni", "Sb", "Ni", "Ni", "Ni", "Sb", "Sb", "Sb", "Sb", "Sb", "Ga", "Ga", "Ga", "Ga", "Ga", "P", "P", "P", "P", "P", "Ga", "Ga", "Ga", "Ga", "Ga", "P", "P", "P", "P", "P", "Ga", "Ga", "Ga", "Ga", "Ga", "P", "P", "P", "P", "P", "Ga", "Ga", "Ga", "Ga", "Ga", "P", "P", "P", "P", "P", "Ga", "Ga", "Ga", "Ga", "Ga", "P", "P", "P", "P", "P", "Ga", "Ga", "Ga", "Ga", "Ga", "P", "P", "P", "P", "P", "Ga", "Ga", "Ga", "Ga", "Ga", "P", "P", "P", "P", "P", "Ga", "Ga", "Ga", "Ga", "Ga", "P", "P", "P", "P", "P", "Ga", "Ga", "Ga", "Ga", "Ga", "Sb", "Ni", "Sb", "Sb", "Ni", "Ni", "Sb", "Sb", "Sb", "Ni", "Ni", "Ni", "Sb", "Sb", "Sb", "Ni", "Ni", "Ni", "Sb", "Sb", "Sb", "Ni", "Ni", "Ni", "Sb", "Sb", "Sb", "Ni", "Ni", "Ni", "Sb", "Sb", "Sb", "Ni", "Ni", "Ni"], "cartesian_positions_angstrom": [[1.24, 8.24, -16.803], [-2.598, 6.961, -16.793], [-6.435, 5.656, -16.784], [-1.179, 2.74, -16.646], [-5.059, 7.894, -16.564], [-1.191, 9.18, -16.593], [0.183, 4.967, -16.404], [-3.652, 3.687, -16.402], [-3.642, 10.116, -16.372], [-0.545, 7.142, -15.193], [-0.545, 0.759, -15.187], [-4.341, 5.915, -15.177], [-1.359, 2.885, -14.015], [-3.714, 3.778, -13.875], [-3.672, 10.291, -13.839], [0.166, 5.009, -13.851], [-1.284, 9.31, -13.88], [-5.094, 8.068, -13.824], [-2.268, 5.971, -13.59], [1.605, 7.221, -13.559], [-6.072, 4.728, -13.575], [0.141, 3.954, -11.743], [-3.863, 11.38, -11.626], [-3.868, 3.882, -11.584], [-3.63, 7.616, -11.601], [-0.114, 7.869, -11.567], [-0.016, 1.927, -10.391], [-0.041, 5.832, -10.248], [-3.796, 9.541, -10.176], [-3.88, 5.759, -10.168], [-3.849, 2.011, -10.146], [1.911, 5.775, -8.877], [-5.849, 5.772, -8.888], [-1.867, 1.968, -8.877], [-1.928, 5.772, -8.826], [-1.914, 9.643, -8.777], [1.948, 7.722, -7.53], [1.899, 3.847, -7.515], [-1.919, 7.698, -7.466], [-1.913, 3.854, -7.474], [-5.8, 3.879, -7.475], [0.021, 7.707, -6.134], [-3.856, 3.857, -6.129], [-3.869, 7.704, -6.137], [-0.011, 0.0, -6.121], [0.004, 3.856, -6.117], [-3.854, 1.927, -4.769], [-3.854, 5.781, -4.769], [-3.854, 9.634, -4.769], [0.0, 1.927, -4.769], [0.0, 5.781, -4.769], [1.927, 5.781, -3.406], [-1.927, 1.927, -3.406], [-1.927, 5.781, -3.406], [-1.927, 9.634, -3.406], [-5.781, 5.781, -3.406], [1.927, 7.708, -2.044], [-1.927, 3.854, -2.044], [-1.927, 7.708, -2.044], [-5.781, 3.854, -2.044], [1.927, 3.854, -2.044], [-3.854, 7.708, -0.681], [0.0, 0.0, -0.681], [0.0, 3.854, -0.681], [0.0, 7.708, -0.681], [-3.854, 3.854, -0.681], [-3.854, 9.634, 0.681], [0.0, 1.927, 0.681], [0.0, 5.781, 0.681], [0.0, 9.634, 0.681], [-3.854, 5.781, 0.681], [-1.927, 5.781, 2.044], [-1.927, 9.634, 2.044], [-5.781, 5.781, 2.044], [1.927, 5.781, 2.044], [-1.927, 1.927, 2.044], [-1.927, 7.708, 3.406], [-5.781, 3.854, 3.406], [1.927, 3.854, 3.406], [1.927, 7.708, 3.406], [-1.927, 3.854, 3.406], [0.0, 3.854, 4.769], [0.0, 7.708, 4.769], [-3.854, 3.854, 4.769], [-3.854, 7.708, 4.769], [-3.854, 11.561, 4.769], [-0.028, 5.786, 6.11], [0.055, 9.635, 6.148], [-3.921, 5.764, 6.11], [-3.828, 9.65, 6.11], [0.021, 1.918, 6.156], [-2.007, 5.734, 7.425], [1.929, 5.817, 7.428], [-1.886, 9.661, 7.472], [-1.87, 1.9, 7.565], [-5.784, 5.771, 7.578], [-1.96, 7.673, 8.73], [1.911, 3.934, 8.816], [-1.869, 3.873, 8.874], [1.96, 7.659, 8.929], [-5.757, 3.814, 8.977], [-3.826, 8.213, 10.034], [-0.076, 7.019, 10.002], [0.039, 4.514, 10.203], [-3.743, 3.497, 10.248], [-3.841, 11.079, 10.385], [-0.937, 1.905, 12.104], [-3.478, 9.351, 12.172], [-0.93, 8.412, 12.168], [-4.857, 6.977, 12.235], [-3.419, 2.858, 12.461], [0.413, 4.058, 12.543], [-1.985, 4.987, 12.699], [1.784, 6.219, 12.713], [-5.836, 3.748, 12.7], [-2.76, 7.234, 13.774], [1.127, 8.468, 13.812], [-6.627, 5.885, 13.884], [-3.49, 9.42, 14.902], [-3.436, 2.981, 15.031], [0.37, 4.252, 15.069], [-2.067, 5.199, 15.291], [1.79, 6.468, 15.284], [-5.918, 3.882, 15.262], [-0.675, 7.424, 15.403], [-0.693, 1.003, 15.432], [-4.516, 6.14, 15.431], [-5.237, 8.309, 16.641], [-1.381, 9.587, 16.632], [-1.4, 3.173, 16.688], [-5.982, 4.078, 17.84], [-2.13, 5.39, 17.865], [1.732, 6.65, 17.85], [-4.593, 6.313, 18.065], [-0.725, 7.609, 18.065], [-0.739, 1.174, 18.068], [0.68, 3.393, 18.291], [-3.182, 8.533, 18.238], [-3.182, 2.106, 18.296], [-3.909, 10.726, 19.465], [-3.894, 4.296, 19.478], [-0.057, 5.582, 19.468]]}}, {"contact_face": "(10-11)", "contact_strains_percent": [-2.0, -6.0], "area_angstrom2": 89.1, "formula": "Ga49Ni36P54Sb32", "electron_barrier_eV": 1.29, "hole_barrier_eV": 0.94, "interface_energy_J_per_m2": 0.96, "rough_electron_barriers_at_the_semiconductors_upper_and_lower_faces_from_the_field_in_its_middle_eV": [1.2, 1.38], "k_mesh": [4, 2, 1], "largest_force_eV_per_angstrom": 0.1, "relaxation_settled": true, "thickest_mixed_layer_angstrom": 0.0, "contact_atoms": 68, "contact_atoms_over_3.6_angstrom_from_the_semiconductors": 43, "structure_from_the_learned_potential": {"lattice_angstrom": [[7.707, 0.0, 0.0], [0.0, 11.561, 0.0], [-3.674, 3.428, 36.066]], "species": ["Ni", "Ni", "Ni", "Ni", "Sb", "Sb", "Sb", "Sb", "Ni", "Ni", "Sb", "Sb", "Sb", "Sb", "Ni", "Ni", "Ni", "Ni", "Ni", "Ni", "Ni", "Ga", "P", "P", "P", "P", "P", "P", "Ga", "Ga", "Ga", "Ga", "Ga", "Ga", "P", "P", "P", "P", "P", "P", "Ga", "Ga", "Ga", "Ga", "Ga", "Ga", "P", "P", "P", "P", "P", "P", "Ga", "Ga", "Ga", "Ga", "Ga", "Ga", "P", "P", "P", "P", "P", "P", "Ga", "Ga", "Ga", "Ga", "Ga", "Ga", "P", "P", "P", "P", "P", "P", "Ga", "Ga", "Ga", "Ga", "Ga", "Ga", "P", "P", "P", "P", "P", "P", "Ga", "Ga", "Ga", "Ga", "Ga", "Ga", "P", "P", "P", "P", "P", "P", "Ga", "Ga", "Ga", "Ga", "Ga", "Ga", "P", "P", "P", "P", "P", "P", "Ga", "Ga", "Ga", "Ga", "Ga", "Ga", "P", "P", "P", "P", "P", "P", "Ni", "Ni", "Ni", "Ni", "Sb", "Ni", "Sb", "Sb", "Sb", "Sb", "Ni", "Ni", "Sb", "Sb", "Sb", "Ni", "Ni", "Ni", "Ni", "Sb", "Sb", "Sb", "Sb", "Ni", "Ni", "Ni", "Ni", "Sb", "Sb", "Sb", "Sb", "Ni", "Ni", "Ni", "Ni", "Sb", "Sb", "Sb", "Sb", "Ni", "Ni", "Ni", "Ni", "Sb", "Sb", "Sb", "Sb"], "cartesian_positions_angstrom": [[1.771, 5.885, -14.662], [5.619, 5.894, -14.642], [7.598, 0.023, -14.415], [3.73, 0.024, -14.412], [3.687, 2.262, -13.33], [7.593, 2.263, -13.327], [5.687, 8.091, -13.241], [1.831, 8.102, -13.242], [1.771, 3.871, -13.208], [5.605, 3.867, -13.172], [7.562, 5.563, -13.044], [3.676, 5.526, -13.019], [5.681, 11.3, -12.64], [1.808, 11.319, -12.594], [3.749, 9.749, -12.624], [7.609, 9.727, -12.628], [3.782, 7.543, -11.563], [7.64, 7.522, -11.538], [1.82, 1.985, -11.429], [5.821, 1.874, -11.402], [7.363, 3.894, -11.233], [4.869, 4.049, -10.868], [3.814, 9.408, -10.419], [7.669, 9.373, -10.407], [3.814, 2.013, -10.265], [0.011, 5.803, -10.169], [-0.008, 2.082, -10.152], [3.948, 6.02, -10.046], [5.75, 9.602, -9.05], [1.897, 9.585, -9.048], [1.944, 5.772, -8.835], [1.946, 1.911, -8.766], [5.737, 1.851, -8.759], [5.886, 5.903, -8.699], [1.92, 11.477, -7.559], [5.762, 11.46, -7.529], [1.929, 7.736, -7.519], [5.777, 3.857, -7.477], [1.936, 3.857, -7.462], [5.8, 7.827, -7.437], [3.838, -0.02, -6.152], [3.864, 3.858, -6.112], [3.843, 7.72, -6.136], [-0.001, -0.016, -6.158], [-0.004, 3.851, -6.118], [0.03, 7.728, -6.123], [3.854, 1.927, -4.769], [3.854, 5.781, -4.769], [3.854, 9.634, -4.769], [0.0, 1.927, -4.769], [0.0, 5.781, -4.769], [0.0, 9.634, -4.769], [5.781, 9.634, -3.406], [5.781, 1.927, -3.406], [5.781, 5.781, -3.406], [1.927, 9.634, -3.406], [1.927, 1.927, -3.406], [1.927, 5.781, -3.406], [5.781, 0.0, -2.044], [5.781, 3.854, -2.044], [5.781, 7.708, -2.044], [1.927, 0.0, -2.044], [1.927, 3.854, -2.044], [1.927, 7.708, -2.044], [0.0, 7.708, -0.681], [0.0, 0.0, -0.681], [0.0, 3.854, -0.681], [3.854, 7.708, -0.681], [3.854, 0.0, -0.681], [3.854, 3.854, -0.681], [0.0, 9.634, 0.681], [0.0, 1.927, 0.681], [0.0, 5.781, 0.681], [3.854, 9.634, 0.681], [3.854, 1.927, 0.681], [3.854, 5.781, 0.681], [1.927, 5.781, 2.044], [1.927, 9.634, 2.044], [1.927, 1.927, 2.044], [5.781, 5.781, 2.044], [5.781, 9.634, 2.044], [5.781, 1.927, 2.044], [1.927, 7.708, 3.406], [1.927, 0.0, 3.406], [1.927, 3.854, 3.406], [5.781, 7.708, 3.406], [5.781, 0.0, 3.406], [5.781, 3.854, 3.406], [3.854, 3.854, 4.769], [3.854, 7.708, 4.769], [3.854, 0.0, 4.769], [7.708, 3.854, 4.769], [7.708, 7.708, 4.769], [7.708, 0.0, 4.769], [3.823, 5.773, 6.132], [3.811, 9.64, 6.137], [3.819, 1.927, 6.126], [7.732, 5.775, 6.133], [7.748, 9.639, 6.148], [7.739, 1.925, 6.122], [5.782, 1.882, 7.405], [5.772, 9.658, 7.412], [5.777, 5.798, 7.431], [1.924, 5.76, 7.555], [1.923, 1.936, 7.555], [1.936, 9.65, 7.61], [5.785, 3.822, 8.697], [5.784, 7.743, 8.742], [5.779, 11.55, 8.781], [1.942, 7.646, 8.962], [1.929, 0.075, 8.992], [1.902, 3.846, 9.018], [3.979, 3.777, 10.165], [7.626, 7.782, 10.2], [3.961, 7.774, 10.223], [7.549, 3.769, 10.246], [7.608, 0.028, 10.261], [3.954, 0.044, 10.267], [6.983, 5.79, 11.406], [4.745, 5.755, 11.428], [0.005, 9.654, 11.586], [3.901, 9.662, 11.598], [7.029, 1.922, 11.652], [4.656, 1.959, 11.691], [4.066, 3.998, 12.634], [1.953, 9.596, 12.733], [5.812, 9.574, 12.786], [-0.001, 1.898, 13.782], [1.96, 0.321, 13.797], [3.964, 1.857, 13.853], [-0.001, 6.085, 13.942], [3.906, 6.1, 14.015], [5.841, 0.207, 13.98], [1.961, 3.48, 14.222], [1.954, 7.626, 14.313], [5.816, 7.693, 14.43], [3.857, 9.265, 14.426], [0.06, 9.249, 14.434], [5.874, 3.466, 14.481], [3.836, 11.503, 15.587], [0.104, 11.504, 15.594], [5.832, 5.646, 15.696], [1.948, 5.606, 15.67], [3.894, 2.097, 16.792], [0.06, 2.084, 16.835], [5.826, 7.855, 16.954], [1.962, 7.834, 16.89], [5.824, 3.654, 17.119], [1.978, 3.648, 17.046], [0.046, 9.493, 17.133], [3.892, 9.488, 17.119], [3.89, 5.257, 17.406], [0.05, 5.251, 17.418], [5.82, 11.107, 17.309], [1.972, 11.103, 17.351], [0.053, 7.475, 18.606], [3.878, 7.471, 18.6], [1.984, 1.718, 18.592], [5.824, 1.693, 18.583], [5.829, 3.842, 19.876], [1.979, 3.851, 19.881], [0.042, 9.716, 19.752], [3.886, 9.719, 19.732], [0.041, 5.442, 20.051], [3.902, 5.447, 20.053], [1.974, 11.342, 20.108], [5.826, 11.334, 20.112], [5.826, 7.069, 20.282], [1.967, 7.069, 20.306], [0.047, 1.336, 20.359], [3.906, 1.334, 20.365]]}, "structure_relaxed_in_r2scan": {"lattice_angstrom": [[7.707, 0.0, 0.0], [0.0, 11.561, 0.0], [-3.669, 3.418, 36.051]], "species": ["Ni", "Ni", "Ni", "Ni", "Sb", "Sb", "Sb", "Sb", "Ni", "Ni", "Sb", "Sb", "Sb", "Sb", "Ni", "Ni", "Ni", "Ni", "Ni", "Ni", "Ni", "Ga", "P", "P", "P", "P", "P", "P", "Ga", "Ga", "Ga", "Ga", "Ga", "Ga", "P", "P", "P", "P", "P", "P", "Ga", "Ga", "Ga", "Ga", "Ga", "Ga", "P", "P", "P", "P", "P", "P", "Ga", "Ga", "Ga", "Ga", "Ga", "Ga", "P", "P", "P", "P", "P", "P", "Ga", "Ga", "Ga", "Ga", "Ga", "Ga", "P", "P", "P", "P", "P", "P", "Ga", "Ga", "Ga", "Ga", "Ga", "Ga", "P", "P", "P", "P", "P", "P", "Ga", "Ga", "Ga", "Ga", "Ga", "Ga", "P", "P", "P", "P", "P", "P", "Ga", "Ga", "Ga", "Ga", "Ga", "Ga", "P", "P", "P", "P", "P", "P", "Ga", "Ga", "Ga", "Ga", "Ga", "Ga", "P", "P", "P", "P", "P", "P", "Ni", "Ni", "Ni", "Ni", "Sb", "Ni", "Sb", "Sb", "Sb", "Sb", "Ni", "Ni", "Sb", "Sb", "Sb", "Ni", "Ni", "Ni", "Ni", "Sb", "Sb", "Sb", "Sb", "Ni", "Ni", "Ni", "Ni", "Sb", "Sb", "Sb", "Sb", "Ni", "Ni", "Ni", "Ni", "Sb", "Sb", "Sb", "Sb", "Ni", "Ni", "Ni", "Ni", "Sb", "Sb", "Sb", "Sb"], "cartesian_positions_angstrom": [[1.763, 5.882, -14.689], [5.614, 5.898, -14.654], [7.591, 0.047, -14.413], [3.726, 0.035, -14.417], [3.667, 2.261, -13.353], [7.583, 2.263, -13.311], [5.677, 8.089, -13.242], [1.818, 8.093, -13.245], [1.753, 3.867, -13.251], [5.586, 3.855, -13.203], [7.554, 5.558, -13.06], [3.658, 5.514, -13.046], [5.669, 11.296, -12.621], [1.796, 11.321, -12.568], [3.736, 9.729, -12.663], [7.6, 9.706, -12.668], [3.777, 7.528, -11.562], [7.639, 7.516, -11.525], [1.848, 1.974, -11.394], [5.81, 1.875, -11.38], [7.323, 3.904, -11.241], [4.868, 4.059, -10.886], [3.817, 9.405, -10.432], [7.673, 9.393, -10.421], [3.813, 2.009, -10.263], [0.005, 5.792, -10.163], [-0.01, 2.079, -10.15], [3.958, 6.011, -10.025], [5.753, 9.605, -9.062], [1.899, 9.587, -9.057], [1.944, 5.772, -8.843], [1.939, 1.91, -8.772], [5.736, 1.842, -8.761], [5.888, 5.918, -8.692], [1.921, 11.479, -7.559], [5.764, 11.457, -7.524], [1.928, 7.738, -7.528], [5.777, 3.862, -7.488], [1.934, 3.859, -7.468], [5.808, 7.842, -7.432], [3.835, -0.021, -6.155], [3.862, 3.855, -6.117], [3.843, 7.723, -6.142], [0.001, -0.018, -6.162], [-0.003, 3.848, -6.124], [0.037, 7.732, -6.125], [3.854, 1.927, -4.769], [3.854, 5.781, -4.769], [3.854, 9.634, -4.769], [0.0, 1.927, -4.769], [0.0, 5.781, -4.769], [0.0, 9.634, -4.769], [5.781, 9.634, -3.406], [5.781, 1.927, -3.406], [5.781, 5.781, -3.406], [1.927, 9.634, -3.406], [1.927, 1.927, -3.406], [1.927, 5.781, -3.406], [5.781, 0.0, -2.044], [5.781, 3.854, -2.044], [5.781, 7.708, -2.044], [1.927, 0.0, -2.044], [1.927, 3.854, -2.044], [1.927, 7.708, -2.044], [0.0, 7.708, -0.681], [0.0, 0.0, -0.681], [0.0, 3.854, -0.681], [3.854, 7.708, -0.681], [3.854, 0.0, -0.681], [3.854, 3.854, -0.681], [0.0, 9.634, 0.681], [0.0, 1.927, 0.681], [0.0, 5.781, 0.681], [3.854, 9.634, 0.681], [3.854, 1.927, 0.681], [3.854, 5.781, 0.681], [1.927, 5.781, 2.044], [1.927, 9.634, 2.044], [1.927, 1.927, 2.044], [5.781, 5.781, 2.044], [5.781, 9.634, 2.044], [5.781, 1.927, 2.044], [1.927, 7.708, 3.406], [1.927, 0.0, 3.406], [1.927, 3.854, 3.406], [5.781, 7.708, 3.406], [5.781, 0.0, 3.406], [5.781, 3.854, 3.406], [3.854, 3.854, 4.769], [3.854, 7.708, 4.769], [3.854, 0.0, 4.769], [7.708, 3.854, 4.769], [7.708, 7.708, 4.769], [7.708, 0.0, 4.769], [3.827, 5.776, 6.145], [3.815, 9.638, 6.143], [3.822, 1.931, 6.126], [7.727, 5.779, 6.144], [7.75, 9.637, 6.153], [7.735, 1.929, 6.122], [5.78, 1.891, 7.411], [5.776, 9.656, 7.425], [5.776, 5.798, 7.459], [1.922, 5.769, 7.566], [1.921, 1.943, 7.55], [1.938, 9.656, 7.619], [5.778, 3.813, 8.73], [5.786, 7.754, 8.78], [5.784, 11.559, 8.783], [1.948, 7.662, 8.982], [1.932, 0.084, 8.984], [1.892, 3.847, 9.012], [3.955, 3.8, 10.193], [7.638, 7.775, 10.239], [3.959, 7.768, 10.274], [7.554, 3.775, 10.272], [7.617, 0.037, 10.258], [3.953, 0.061, 10.259], [6.969, 5.787, 11.428], [4.747, 5.755, 11.439], [0.004, 9.684, 11.593], [3.907, 9.703, 11.607], [7.024, 1.907, 11.662], [4.649, 1.939, 11.705], [4.077, 3.994, 12.63], [1.955, 9.597, 12.719], [5.813, 9.565, 12.774], [-0.014, 1.892, 13.802], [1.962, 0.352, 13.738], [3.969, 1.863, 13.895], [-0.002, 6.1, 13.952], [3.904, 6.094, 14.048], [5.833, 0.204, 13.95], [1.954, 3.486, 14.142], [1.949, 7.63, 14.318], [5.81, 7.708, 14.442], [3.849, 9.245, 14.413], [0.064, 9.239, 14.425], [5.87, 3.464, 14.476], [3.831, 11.466, 15.569], [0.109, 11.48, 15.57], [5.849, 5.641, 15.686], [1.934, 5.6, 15.648], [3.895, 2.088, 16.733], [0.061, 2.07, 16.805], [5.839, 7.856, 16.955], [1.95, 7.837, 16.874], [5.823, 3.649, 17.139], [1.98, 3.632, 17.024], [0.049, 9.5, 17.151], [3.892, 9.479, 17.132], [3.888, 5.244, 17.372], [0.058, 5.252, 17.385], [5.816, 11.093, 17.297], [1.975, 11.102, 17.336], [0.057, 7.469, 18.61], [3.874, 7.455, 18.576], [1.981, 1.715, 18.58], [5.828, 1.676, 18.557], [5.822, 3.824, 19.86], [1.98, 3.843, 19.878], [0.043, 9.713, 19.75], [3.885, 9.706, 19.721], [0.032, 5.418, 20.002], [3.904, 5.437, 20.011], [1.982, 11.343, 20.101], [5.822, 11.337, 20.104], [5.827, 7.049, 20.246], [1.967, 7.043, 20.281], [0.047, 1.336, 20.356], [3.908, 1.342, 20.369]]}}], "notes_on_the_results": {"notes": ["in cell 3 the two interfaces together are rich in the semiconductor's anions, as the search could choose among a face's endings and add atoms; a real contact with fewer to draw on could have another barrier", "in 1 of its 3 cells the two crystals have mixed, so the interface isn't abrupt: the barrier there is that of the mixed layer found, and not of the contact's own crystal and face, and the interface energy includes the heat of that reaction, as far as this thin cell and short search let it go", "the search could add or remove atoms at the chemical potentials given, as if from a reservoir, and the interface energy includes what that gained; had the two crystals been their only source, with pure elements left over, the same cells would give 1.36 J/m², or less if those elements reacted in turn"]}, "run_times": ["structure search with the learned potential PET-MAD, 4 runs (142 to 241 atoms): 730 to 1,344 s each on 16 vCPUs (AMD EPYC).", "r²SCAN relaxation in our DFT code (241 atoms): 486 s on 60 vCPUs (AMD EPYC).", "r²SCAN single point in our DFT code (241 atoms): 909 s on 60 vCPUs (AMD EPYC).", "r²SCAN relaxation in our DFT code, 2 runs (142 to 171 atoms): 146 to 266 s each on 16 vCPUs (Intel Xeon).", "r²SCAN single point in our DFT code, 2 runs (142 to 171 atoms): 283 to 337 s each on 16 vCPUs (Intel Xeon)."]}